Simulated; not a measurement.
{"property": "adsorption energy", "adsorbate": "H", "adsorbate_name": "hydrogen atom", "adsorbate_formula": "H", "surface": "bare TiN(111), ending in Ti", "series": ["Adsorption of single atoms on bare TiN(111), ending in Ti, changing the element", "Adsorption of H on the bare close-packed faces of TiN, TaN and WC, changing the compound", "Adsorption of H on TiN(111), changing how the surface is ended"], "definition": "The energy of the slab with one adsorbate, less those of the relaxed clean slab and the free adsorbate, so that a negative one means binding. It has no zero-point, thermal or spin–orbit term.", "method": "Plane-wave PAW DFT, with a dipole correction and Gaussian smearing of 0.2 eV, extrapolated to none. r²SCAN+rVV10 relaxed the slabs at a cutoff of 570 eV with a shifted 2×2 mesh, and their energies are single points with a shifted 3×3 mesh. rev-vdW-DF2, vdW-DF2 and RPBE each relaxed the lowest structure and its references again, with no search of its own (so a looser form may be lower in it) and with the slab scaled to its own lattice, at 510 eV (570 for vdW-DF2). The free adsorbate is in a box, at Γ with 0.01 eV of smearing. The DFT code's cutoffs are the middle of a smooth edge, and its single points have its search for lower electronic states. Its runs with the adsorbate are spin-polarised, with a free moment.", "slab": "The slab was cut from the bulk crystal, with 7 atomic layers, of which 4 are Ti. The lowest 3 are held at the bulk's places. A held layer of O covers its back. Its cell has 48 Ti, 36 N and 12 O, and one adsorbate on one side, which is 1.08 per nm².", "search": "The learned potential PET-MAD with D3 and another learned potential proposed poses from 128 starts and 8 further moves. DFT took a few steps in 3 trials, and went on to relax 2. The search didn't look for reactions with the surface or for sites beneath it, which may lie lower. Starts were put in contact, so a barrier may lie between the gas and a structure here.", "known_errors": "Against 5 measured energies of small molecules on RuO₂, IrO₂ and TiN, r²SCAN+rVV10 failed our check. It missed them by 0.47 eV on average (41% of their mean), mostly binding too strongly. The other methods' errors in the energies were 31% in rev-vdW-DF2, 17% in vdW-DF2 and 36% in RPBE. Against the RPA on its own structures, on Cu, Ru, Mo and TiN, r²SCAN+rVV10 bound molecules more strongly by 0.42 eV on average (44%, in 38 cases), and atoms and radicals by 0.45 eV (12%, in 17). rev-vdW-DF2 did so by 21% and 13%. In 70 random cases, two searches that were at least as thorough as this one differed by over 0.05 eV in five (by up to 1.2 eV, or about 50%), and in a sixth only one of them found a minimum with the molecule whole. So a lower structure is missed in a few per cent or more. In 25 cases, 1.3 to 2 times the area moved the energy by 0.02 eV on average (1%), and 0.19 at most. On ten metallic faces two more held layers moved CO's and O's energies by 0.06 eV on average (2%), and by 0.13 at most.", "notes": ["This slab's lowest state is magnetic in r²SCAN+rVV10, and more weakly so in RPBE, which wasn't checked against a measurement.", "That magnetism lowers the clean slab by 0.7 eV in r²SCAN+rVV10, which is probably much exaggerated."], "adsorption_energy_eV": {"r²SCAN+rVV10": -3.7, "rev-vdW-DF2": -3.76, "vdW-DF2": -3.7, "RPBE": -3.43}, "agreement": "The 4 functionals agree on the sign. They span 0.33 eV, or 9% of r²SCAN+rVV10's value.", "the_same_from_half_of_H2_eV": {"r²SCAN+rVV10": -1.36, "rev-vdW-DF2": -1.33, "vdW-DF2": -1.26, "RPBE": -1.14}, "in_r²SCAN+rVV10": {"geometry": {"about": "A bond here is a distance within 0.4 Å of the sum of two covalent radii, or 0.3 Å with H.", "binding": "It is bonded to 3 Ti of the surface, in a hollow with no atom of the next layer beneath it.", "bonds_to_the_surface": {"adsorbate H to surface Ti (which had 3 N among its neighbours)": {"ang": [1.98, 1.98, 1.98], "bond_index_ICOBI": [0.25, 0.25, 0.25]}}, "height_of_its_lowest_H_over_the_outermost_Ti_ang": 0.98, "largest_move_in_the_slab_but_for_H_ang": {"Ti": 0.01}, "shortest_distance_to_its_periodic_images_ang": 10.35}, "parts_of_the_energy_eV": {"straining_the_slab": 0.01, "joining_the_two_in_those_shapes": -3.71}, "rVV10's_term_within_the_whole_eV": -0.03, "bader_charges_e": {"net_on_the_adsorbate's_atoms": -0.73, "at_its_closest_bonds_before_and_after": {"surface Ti (which had 3 N among its neighbours)": [1.04, 1.25]}}, "work_function_clean_and_covered_eV": [4.57, 4.55], "d_band_centre_of_the_clean_site_from_the_fermi_level_eV": {"Ti": 1.07}, "moments_muB": {"free_adsorbate": 1.0, "clean_slab": 9.29, "slab_with_the_adsorbate": 8.23, "of_which_on_the_adsorbate_by_hirshfeld": 0.02, "sum_of_the_slab's_atoms'_sizes_clean_and_covered": [11.3, 10.2]}, "vibrations": {"about": "Harmonic and unscaled. The slab is fixed. Modes against the surface are rough, and those under 100 cm⁻¹ aren't listed.", "adsorbed_per_cm": [1064, 1052, 1013], "change_of_zero_point_energy_on_adsorption_eV": 0.19}, "other_relaxed_structures": [{"binding": "It is bonded to 3 Ti of the surface, in a hollow with an atom of the next layer beneath it.", "closest_bonds": ["adsorbate H to surface Ti (which had 3 N among its neighbours), 2.03 Å", "adsorbate H to surface Ti (which had 3 N among its neighbours), 2.03 Å"], "energy_from_the_same_zero_eV": -3.43}], "structure": {"about": "In Å, from the slab's nearest atom, with z along the outward normal.", "cell_ang": [[10.347, 0.0, 0.0], [-5.174, 8.961, 0.0], [0.0, 0.0, 25.0]], "adsorbate": ["H -0.86 1.48 0.99"], "nearest_atoms_of_the_slab": ["Ti 0.00 0.00 0.00", "Ti -2.57 1.48 0.00", "Ti 0.00 2.97 0.00", "N 0.86 1.48 -1.12", "N -1.72 2.97 -1.12", "N -1.72 -0.02 -1.12", "Ti -0.86 1.47 -2.35", "Ti -2.58 -1.51 0.00", "Ti 2.60 1.48 0.00", "Ti -2.59 4.47 0.00"]}}, "as_the_other_functionals_relaxed_it": {"rev-vdW-DF2": {"lattice_longer_by_percent": 0.1, "bond_from_its_H_to_Ti_ang": 1.98}, "vdW-DF2": {"lattice_longer_by_percent": 2.5, "bond_from_its_H_to_Ti_ang": 2.01}, "RPBE": {"lattice_longer_by_percent": 1.2, "bond_from_its_H_to_Ti_ang": 2.0}}, "orbital_levels_from_the_vacuum_eV": {"about": "An empty level within 1.2 eV of the vacuum is left out.", "r²SCAN+rVV10": {"free_adsorbate": {"highest_filled": -7.98}}}, "runs_below": "They are those on the slab with its adsorbate, and any that ran out of memory. The references' had like inputs, and are left out with their warnings. The first steps were stopped after six on purpose, which the DFT code can call a failure.", "run_times": ["relaxations with a learned potential, and not DFT (97 atoms): 5 s on one shared H100.", "search for poses with the learned potential PET-MAD-S 1.6.0 and D3 (97 atoms): 431 s on 16 vCPUs (AMD EPYC).", "r²SCAN+rVV10 first steps from several poses in the DFT code (97 atoms): 962 s on 8 vCPUs (AMD EPYC).", "r²SCAN+rVV10 forces at displaced structures, for vibrations, in the DFT code (97 atoms): 1,548 s on 8 vCPUs (AMD EPYC).", "r²SCAN+rVV10 single point, 2 runs (97 atoms): 708 to 1,348 s each on 16 vCPUs (AMD EPYC).", "rev-vdW-DF2 relaxation (97 atoms): 279 s on 8 vCPUs (AMD EPYC).", "rev-vdW-DF2 single point (97 atoms): 405 s on 16 vCPUs (AMD EPYC).", "vdW-DF2 relaxation (97 atoms): 363 s on 8 vCPUs (AMD EPYC).", "vdW-DF2 single point (97 atoms): 577 s on 16 vCPUs (AMD EPYC).", "RPBE relaxation (97 atoms): 210 s on 8 vCPUs (AMD EPYC).", "RPBE single point (97 atoms): 444 s on 16 vCPUs (AMD EPYC)."]}